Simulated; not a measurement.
{"formula": "TaNi9Sn2", "space_group": "P4/mmm", "property": "electric field gradients and quadrupole couplings", "method": {"name": "r²SCAN", "program": "our DFT code", "known_error": "In our tests on 74 crystals, 83 quadrupole couplings of various elements lay typically 10% from the measured ones, and within 25% four times in five, though small ones can be far off."}, "notes": ["The gradients are for atoms at rest. Vzz is the tensor's principal value of largest size. A coupling is the size of eQVzz/h, for the isotope's tabulated quadrupole moment Q (Stone, IAEA, INDC(NDS)-0833, 2021). A site's number counts its element's sites in the structure's order.", "Spin–orbit coupling is left out, which can move the gradients at and beside Ta and Sn. In our tests it moved some heavy elements' by next to nothing, and Bi's in Bi₂Se₃ by over half.", "The gradient at Ni1, Ni2, Ni3 and Ni4 is less sure than the known error says. In our repeats of gradients over 0.3 × 10²¹ V/m² that passed our other checks, our DFT code's and VASP's sizes differed by over a quarter at 17 of 48 sites of Ni and 12 of 44 of Ir, against 4% of all others."], "caution": "Some of these results are doubtful; see the notes after them.", "structure": {"cell": {"a": 3.674, "c": 10.986}, "sites": [["Ta", "1a", 0, 0, 0], ["Ni", "1c", 0.5, 0.5, 0], ["Ni", "2e", 0, 0.5, 0.5], ["Ni", "2h", 0.5, 0.5, 0.3303], ["Ni", "4i", 0, 0.5, 0.1598], ["Sn", "2g", 0, 0, 0.333]], "relaxed_in": "r²SCAN", "starting_structure": "a calculated one from the Alexandria database"}, "values": {"sites": {"Ta": {"Vzz_1e21_V_per_m2": 4.69, "asymmetry": 0.0, "isotope": "181Ta", "quadrupole_coupling_size_MHz": 360, "highest_NQR_line_MHz": 77.1}, "Ni1": {"Vzz_1e21_V_per_m2": -4.21, "asymmetry": 0.0, "Vzz_axis": "along c", "isotope": "61Ni", "quadrupole_coupling_size_MHz": 16.5, "highest_NQR_line_MHz": 8.24}, "Ni2": {"Vzz_1e21_V_per_m2": -3.68, "asymmetry": 0.18, "Vzz_axis": "at right angles to c", "isotope": "61Ni", "quadrupole_coupling_size_MHz": 14.4, "highest_NQR_line_MHz": 7.24}, "Ni3": {"Vzz_1e21_V_per_m2": -3.56, "asymmetry": 0.0, "Vzz_axis": "along c", "isotope": "61Ni", "quadrupole_coupling_size_MHz": 13.9, "highest_NQR_line_MHz": 6.96}, "Ni4": {"Vzz_1e21_V_per_m2": -3.83, "asymmetry": 0.32, "Vzz_axis": "at right angles to c", "isotope": "61Ni", "quadrupole_coupling_size_MHz": 15.0, "highest_NQR_line_MHz": 7.64}, "Sn": {"Vzz_1e21_V_per_m2": 1.27, "asymmetry": 0.0}}}, "ground_state": {"method": "r²SCAN", "program": "our DFT code", "energy_above_hull_meV_per_atom": 0, "magnetic_order": "none"}, "notes_on_the_results": {"notes": ["By Löwdin's projections, Ni1's d orbitals hold 8.83 electrons, and dxy + dx²−y² − (dxz + dyz)/2 − dz² is −0.10, with z along the axis of Vzz; Ni2's d orbitals hold 8.93 electrons, and dxy + dx²−y² − (dxz + dyz)/2 − dz² is −0.02, with z along the axis of Vzz; Ni4's d orbitals hold 8.88 electrons, and dxy + dx²−y² − (dxz + dyz)/2 − dz² is −0.04, with z along the axis of Vzz. These counts move charge from anions to cations, so they compare only between sites with like neighbours, and to about 0.03 electron. A positive imbalance makes Vzz more positive, but uneven p orbitals, which aren't counted, often outweigh it.", "At Ta and Sn, a coarser mesh of k-points may change the gradient by up to a quarter, or by 0.04 × 10²¹ V/m² where it is small."]}, "run_times": {"this_property": ["Our DFT code, r²SCAN single point with electric field gradients (12 atoms, 1,152 k-points): 23 s on 16 vCPUs (AMD EPYC).", "Our DFT code, r²SCAN single point with electric field gradients (12 atoms, 588 k-points): 41 s on 4 vCPUs (AMD EPYC).", "Our DFT code, r²SCAN single point (12 atoms, 588 k-points): 52 s on 4 vCPUs (AMD EPYC).", "Together these used 12 vCPU-minutes."]}}